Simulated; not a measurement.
{"formula": "CaAgGaF6", "space_group": "P-31c", "property": "electronic permittivity and Born charges", "method": {"name": "HSE06 perturbation theory, with the ions held, on the structure from r²SCAN", "program": "dft", "known_error": "In our tests of HSE06 on 19 crystals without moments, the electronic permittivity was typically 2% from the measured one, and at worst 35% too low."}, "notes": ["The indices and the reflectance, at normal incidence, hold well below the gap and above the vibrations, and the polarisability is by Clausius and Mossotti's relation. A single permittivity is a mean over directions, and the single index and the reflectance follow from the mean electronic permittivity. The principal indices are listed lowest first, and the birefringence is their spread.", "Tensors have x along a and y in the plane of a and b, and a Born tensor is that of the atom at its site's listed position, with a row for each direction of the field.", "The structure's stability wasn't tested in HSE06.", "The remaining notes are on the crystal's structure and ground state.", "r²SCAN puts Cu's and Ag's filled d levels too high, so such a compound's gap is typically 1 to 2 eV too narrow, and can close."], "structure": {"cell": {"a": 5.67, "c": 9.343}, "sites": [["Ag", "2b", 0, 0, 0], ["Ca", "2c", "1/3", "2/3", 0.25], ["Ga", "2d", "2/3", "1/3", 0.25], ["F", "12i", 0.048, 0.3937, 0.6379]], "relaxed_in": "r²SCAN", "starting_structure": "a calculated one from the Alexandria database"}, "values": {"electronic_permittivity": 2.16, "refractive_index": 1.47, "principal_refractive_indices": [1.448, 1.482, 1.482], "birefringence": 0.034, "reflectance_below_the_gap": 0.036, "electronic_polarisability_Å3_per_formula_unit": 8.68, "electronic_permittivity_tensor": [[2.2, 0, 0], [0, 2.2, 0], [0, 0, 2.1]], "born_charges_e": [{"site": "Ag", "mean": 1.35, "tensor": [[1.39, -0.02, 0], [0.02, 1.39, 0], [0, 0, 1.27]]}, {"site": "Ca", "mean": 2.33, "tensor": [[2.51, 0, 0], [0, 2.51, 0], [0, 0, 1.99]]}, {"site": "Ga", "mean": 3.02, "tensor": [[3.12, 0, 0], [0, 3.12, 0], [0, 0, 2.8]]}, {"site": "F", "mean": -1.12, "tensor": [[-1.14, -0.13, 0.07], [-0.15, -1.2, -0.33], [0.04, -0.34, -1.01]]}]}, "ground_state": {"method": "r²SCAN", "program": "dft", "energy_above_hull_meV_per_atom": 54, "magnetic_order": "none"}, "run_times": {"this_property": ["HSE06 single point (18 atoms, 12 k-points): 10 s on 16 vCPUs (Intel Xeon).", "HSE06 DFPT permittivity and Born charges with their ground state (18 atoms, 12 k-points, further k-points of its own for the field's response): 35 s on 16 vCPUs (AMD EPYC).", "Together these used 12 vCPU-minutes."]}}